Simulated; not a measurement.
{"formula": "CuP2", "space_group": "P2_1/c", "property": "relaxed structure and ground state", "method": {"name": "PBEsol", "program": "dft", "in_general": "The crystal is relaxed with density functional theory in a plane-wave PAW code, using PBEsol, a GGA functional, with spin. DFT starts from a learned potential's guess (PET-MAD or PET-OMat) where that lies near the starting structure, and from the starting structure too where the guess goes far. A few collinear magnetic orders are tried wherever a moment survives, and the relaxation keeps the starting symmetry unless such an order lowers it. All this is at 0 K, for perfectly ordered crystals, without zero-point energy, spin–orbit coupling, a Hubbard U or long-range dispersion forces."}, "values": {"volume_Å3_per_atom": 15.59, "density_g_per_cm3": 4.45, "formation_energy_eV_per_atom": -0.159, "band_gap_eV": 0.71, "least_direct_gap_eV": 0.79, "magnetic_order": "none"}, "structure": {"cell": {"a": 5.737, "b": 4.76, "c": 7.432, "beta": 112.79}, "sites": [["Cu", "4e", 0.1452, 0.0345, 0.4179], ["P", "4e", 0.2425, 0.7233, 0.6967], ["P", "4e", 0.4049, 0.1189, 0.0789]], "relaxed_in": "PBEsol", "starting_structure": "a measured one from the Crystallography Open Database", "before_relaxation": {"space_group": "P2_1/c", "cell": {"a": 5.802, "b": 4.807, "c": 7.525, "beta": 112.68}, "sites": [["Cu", "4e", 0.1435, 0.0395, 0.4158], ["P", "4e", 0.2493, 0.7212, 0.6989], ["P", "4e", 0.4066, 0.1147, 0.0805]]}}, "measured": ["Measured at an unlisted temperature: a = 5.802 Å, b = 4.807 Å, c = 7.525 Å and β = 112.68° (Acta Chemica Scandinavica 19, 229, 1965; COD 1541349). The relaxed volume is 3.4% smaller. In the measured cell, the relaxed fractional coordinates put every atom within 0.04 Å of its measured place."], "notes_on_the_results": {"notes": ["Relaxed CuP₂: space group P2_1/c, 12 atoms in the primitive cell, 15.59 Å³ per atom, 4.45 g/cm³", "Neighbours: Cu has 4 P at 2.23 to 2.43 Å and 1 Cu at 2.44 Å [CuP₄, with angles of 96 to 119°; 1 more P at 3.24 Å]. P1 has 2 P at 2.20 and 2.22 Å and 3 Cu (1 at 2.29, 1 at 2.35 and 1 at 2.43 Å). P2 has 3 P (2 at 2.20 and 1 at 2.22 Å) and 1 Cu at 2.23 Å.", "Formation energy: −0.159 eV per atom, from fcc Cu (space group Fm-3m) and black P (space group Cmce; measured enthalpies start from red P or else from white P, which lies higher).", "Magnetism: no moments survive from a start with parallel spins.", "Band gap (PBEsol): 0.71 eV, indirect, from a point near k = (0, 0.33, 0) to a point near k = (0.08, 0, 0.19). The least direct gap is 0.79 eV, at a point near k = (0.01, 0, 0.19). Here k is in the reciprocal axes of the conventional cell."]}, "run_times": {"this_calculation": ["PBEsol single point, 3 runs (12 atoms): from 7 s (48 k-points, spin-polarised) to 14 s (240 k-points) on 4 vCPUs (AMD EPYC), summing to 32 s.", "PBEsol relaxation (12 atoms, 100 k-points, 7 steps): 11 s on 4 vCPUs (AMD EPYC).", "PBEsol single point with band energies (12 atoms, 144 k-points, bands at 200 k-points): 10 s on 16 vCPUs (AMD EPYC).", "PBEsol single point with band energies, 2 runs (12 atoms, 144 k-points): 8 s (bands at 15 k-points) and 10 s (bands at 35 k-points) on 4 vCPUs (AMD EPYC).", "Together these used 6.7 vCPU-minutes."]}}